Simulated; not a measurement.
{"formula": "ScMg4Ag", "space_group": "P4/mmm", "property": "Bader charges", "method": {"name": "r²SCAN, with Bader's analysis of the density", "program": "our DFT code", "known_error": "In our tests on over 100 crystals, our DFT code's and VASP's mean charges of an element differed by 0.01 e in the median, and by about 0.3 e at most, in perchlorates, where our DFT code's match a calculation with all the electrons."}, "notes": ["Sites are numbered by element in the order of the structure's list, and are given only where an element's atoms differ by 0.05 e or more.", "A Bader charge is not an oxidation state: in a salt it's usually smaller, and in an alloy it also counts how the atoms share the space.", "Our own script averages the atoms' charges, and gives any maximum of the density on a bond between two like atoms of a non-metal or metalloid to those atoms.", "Electrons between the atoms, as in an electride, count as an atom's unless the density has a maximum there."], "caution": "The crystal's structure or ground state is in some doubt; see the notes after the results.", "values": {"mean_charges_e": {"Sc": 0.77, "Mg": 0.38, "Ag": -2.29}, "charges_of_unlike_sites_e": {"Mg1": 1.18, "Mg2": -0.42}, "mean_basin_volumes_Å3": {"Sc": 19.2, "Mg": 17.8, "Ag": 37.1}}, "structure": {"cell": {"a": 3.331, "c": 11.492}, "sites": [["Sc", "1a", 0, 0, 0], ["Mg", "2g", 0, 0, 0.3603], ["Mg", "2h", 0.5, 0.5, 0.1849], ["Ag", "1d", 0.5, 0.5, 0.5]], "relaxed_in": "r²SCAN", "starting_structure": "a calculated one from the Alexandria database"}, "ground_state": {"method": "r²SCAN", "program": "our DFT code", "energy_above_hull_meV_per_atom": 20, "magnetic_order": "antiferromagnetic", "kind_of_order_is_decided_in_this_method": false}, "notes_on_the_results": {"notes": ["The remaining notes are on the crystal's structure and ground state.", "The crystal lies 20 meV per atom above another structure of this formula, one built by analogy in space group Cmmm.", "The magnetic order is undecided, since the lowest states are too close to rank with confidence. DFT often gives a metal weak moments that the real one lacks, so this one's may not be real."]}, "run_times": {"this_property": ["Our DFT code, r²SCAN single point with Bader charges (12 atoms, 484 k-points, spin-polarised): 28 s on 16 vCPUs (AMD EPYC)."]}}